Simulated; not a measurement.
{"property": "adsorption energy", "adsorbate": "Hf(NEtMe)4", "adsorbate_name": "tetrakis(ethylmethylamido)hafnium", "adsorbate_formula": "C12H32HfN4", "surface": "bare β-Ga₂O₃(010)", "series": ["Adsorption of compounds of Hf on bare β-Ga₂O₃(010), changing the ligands", "Adsorption of Hf(NEtMe)4 on bare oxides, changing the oxide", "Adsorption of Hf(NEtMe)4 on β-Ga₂O₃(010), changing how the surface is ended"], "definition": "The energy of the slab with one adsorbate, less those of the relaxed clean slab and the free adsorbate, so that a negative one means binding. It has no zero-point, thermal or spin–orbit term.", "method": "Plane-wave PAW DFT, with a dipole correction and Gaussian smearing of 0.01 eV, extrapolated to none. r²SCAN+rVV10 relaxed the slabs at a cutoff of 570 eV with the Γ point. rev-vdW-DF2, RPBE-D3, HSE06-D3 and ωB97M-V are self-consistent single points on those structures, at 510 eV (570 for ωB97M-V). D3 is the dftd3 library's, with zero damping for RPBE and Becke–Johnson damping for HSE06. The free adsorbate is in a box, at Γ, relaxed from a conformer that the learned potential OrbMol chose. The DFT code's cutoffs are the middle of a smooth edge, and its single points have its search for lower electronic states. The slab's runs have no spin, and that with the adsorbate was tested for a magnetic state.", "slab": "The slab was cut from the bulk crystal, with 6 planes, of which the lowest 2 are held. Its back is bare and relaxed. Its pattern was then repeated in a wider cell. Its cell has 72 Ga and 108 O, and one adsorbate on one side, which is 0.49 per nm².", "search": "The learned potential PET-MAD with D3 and another learned potential proposed poses from 240 starts and 48 further moves. DFT took a few steps in 11 trials, and went on to relax 3. The search was for the whole molecule, and didn't look for its reactions, whose products may lie much lower. DFT also started from the structure that was found for Zr(NEtMe)4 on the same slab, with its metal replaced. Starts were put in contact, so a barrier may lie between the gas and a structure here.", "known_errors": "Against 25 measured energies of small molecules on bare MgO, TiO₂ and ZnO, r²SCAN+rVV10 passed our check. It missed them by 0.12 eV on average (20% of their mean), always binding too strongly, and changes between like cases by 0.08 eV (23%). The other methods' errors in the energies were 9% in rev-vdW-DF2, 17% in RPBE-D3, 24% in HSE06-D3 and 19% in ωB97M-V. None of those adsorbates had Hf, so this case counts as unchecked. In 76 adsorptions of molecules on silicon and, less often, its oxide and nitride, mostly weak ones, the mean differences from our values corrected to CCSD(T) were 8% (0.05 eV) for r²SCAN+rVV10, 10% for rev-vdW-DF2, 12% for ωB97M-V, 15% for RPBE-D3 and 17% for HSE06-D3. In 70 random cases, two searches that were at least as thorough as this one differed by over 0.05 eV in five (by up to 1.2 eV, or about 50%), and in a sixth only one of them found a minimum with the molecule whole. So a lower structure is missed in a few per cent or more. In 25 cases, 1.3 to 2 times the area moved the energy by 0.02 eV on average (1%), and 0.19 at most. In 27 cases on nine crystalline faces, a slab half as thick again moved it by 0.01 eV on average (1%) and 0.08 at most, but on rutile TiO₂(110) the thickness moved it by up to 0.3 eV (12%).", "notes": ["The energies here count from a higher, metastable form."], "doubts": ["Some of these results are doubtful; see the notes after them."], "adsorption_energy_eV": {"r²SCAN+rVV10": -5.72, "rev-vdW-DF2": -4.78, "RPBE-D3": -4.4, "HSE06-D3": -5.66, "ωB97M-V": -6.01}, "agreement": "The 5 functionals agree on the sign. They span 1.61 eV, or 28% of r²SCAN+rVV10's value.", "in_r²SCAN+rVV10": {"geometry": {"about": "A bond here is a distance within 0.4 Å of the sum of two covalent radii, or 0.3 Å with H.", "binding": "Its Hf is bonded to 2 O of the surface; 3 of its N are each bonded to 1 Ga of the surface. Within the slab 1 Ga–O bond opened.", "bonds_to_the_surface": {"adsorbate Hf (which had bonds to 4 N) to surface O (which had bonds to 2 Ga)": {"ang": [2.05], "bond_index_ICOBI": [0.73]}, "adsorbate Hf (which had bonds to 4 N) to surface O (which had bonds to 3 Ga)": {"ang": [2.15], "bond_index_ICOBI": [0.51]}, "adsorbate N (which had bonds to 2 C and 1 Hf) to surface Ga (which had bonds to 3 O)": {"ang": [1.93, 2.02], "bond_index_ICOBI": [0.66, 0.55]}, "adsorbate N (which had bonds to 2 C and 1 Hf) to surface Ga (which had bonds to 4 O)": {"ang": [1.96], "bond_index_ICOBI": [0.65]}}, "height_of_its_lowest_N_over_the_outermost_O_ang": 1.66, "its_most_changed_bonds_free_and_adsorbed_ang": {"Hf–N": [[2.047, 2.547], [2.038, 2.328], [2.032, 2.229], [2.05, 2.106]], "C–N": [[1.448, 1.501], [1.451, 1.501], [1.451, 1.495], [1.45, 1.483]], "C–H": [[1.104, 1.084], [1.102, 1.089], [1.091, 1.103], [1.104, 1.092]]}, "largest_move_in_the_slab_but_for_H_ang": {"O": 0.57}, "shortest_distance_to_its_periodic_images_ang": 5.16}, "parts_of_the_energy_eV": {"straining_the_slab": 2.83, "straining_the_adsorbate": 5.01, "between_its_periodic_images_without_the_slab": -0.01, "joining_the_two_in_those_shapes": -13.55}, "rVV10's_term_within_the_whole_eV": -1.28, "bader_charges_e": {"net_on_the_adsorbate's_atoms": 0.44, "at_its_closest_bonds_before_and_after": {"surface O (which had bonds to 2 Ga)": [-1.24, -1.33], "adsorbate Hf (which had bonds to 4 N)": [2.41, 2.57], "surface O (which had bonds to 3 Ga)": [-1.25, -1.32], "surface Ga (which had bonds to 4 O)": [1.92, 1.86]}}, "dipole_of_the_free_adsorbate_debye": 0.35, "shift_of_the_vacuum_level_on_adsorption_eV": -1.22, "other_relaxed_structures": [{"binding": "Its Hf is bonded to 2 O of the surface; 3 of its N are each bonded to 1 Ga of the surface. Within the slab 1 Ga–O bond opened.", "closest_bonds": ["adsorbate Hf (which had bonds to 4 N) to surface O (which had bonds to 2 Ga), 2.06 Å", "adsorbate Hf (which had bonds to 4 N) to surface O (which had bonds to 3 Ga), 2.17 Å"], "energy_from_the_same_zero_eV": -5.28}, {"binding": "It is split into C9H24HfN3 (bonded to the surface's Ga and O) and C3H8N (bonded to the surface's Ga). Within the adsorbate 1 Hf–N bond opened. Within the slab 1 Ga–O bond opened.", "energy_from_the_same_zero_eV": -5.18}], "structure": {"about": "In Å, from the slab's nearest atom, with z along the outward normal.", "cell_ang": [[14.71, 0.0, 0.0], [-4.411, 14.015, 0.0], [0.0, 0.0, 32.0]], "adsorbate": ["Hf 1.16 2.50 1.70", "C 0.56 6.91 2.69", "C 1.11 5.53 2.37", "N 0.17 4.60 1.66", "C -1.14 4.60 2.37", "H 0.20 7.43 1.80", "H -0.25 6.87 3.43", "H 1.36 7.51 3.12", "H 1.42 5.05 3.30", "H 2.00 5.66 1.75", "H -1.74 3.75 2.04", "H -0.97 4.56 3.44", "H -1.72 5.49 2.12", "C 5.07 0.24 2.62", "C 3.70 0.89 2.79", "N 3.31 1.90 1.76", "C 4.17 3.11 1.93", "H 5.86 0.97 2.51", "H 5.08 -0.45 1.78", "H 5.28 -0.35 3.52", "H 2.94 0.11 2.79", "H 3.66 1.38 3.76", "H 4.86 3.28 1.09", "H 4.83 2.99 2.79", "H 3.58 4.02 2.13", "C 2.32 2.12 5.79", "C 1.98 3.06 4.63", "N 0.88 2.60 3.78", "C -0.31 2.50 4.63", "H 2.39 1.08 5.45", "H 1.57 2.16 6.58", "H 3.28 2.40 6.24", "H 1.73 4.04 5.07", "H 2.87 3.22 4.03", "H -1.22 2.42 4.05", "H -0.41 3.39 5.27", "H -0.27 1.63 5.30", "C 0.11 -2.38 2.39", "C 1.03 -1.16 2.44", "N 0.41 0.07 1.88", "C -0.89 0.28 2.55", "H -0.66 -2.37 3.16", "H 0.70 -3.29 2.52", "H -0.43 -2.43 1.43", "H 1.93 -1.36 1.86", "H 1.31 -0.97 3.48", "H -0.75 0.28 3.63", "H -1.63 -0.48 2.29", "H -1.32 1.25 2.26"], "nearest_atoms_of_the_slab": ["Ga 0.00 0.00 0.00", "Ga -0.08 5.33 -0.14", "Ga 3.70 1.02 -0.02", "O 0.21 1.86 0.00", "O 2.00 3.66 0.09", "O 0.41 8.73 0.04", "O 6.72 3.82 0.01", "O 5.46 1.51 -0.16", "O -1.44 6.49 0.01", "O 3.36 -0.73 0.06", "O -2.97 4.06 0.00", "O -1.75 -0.55 -0.13", "Ga 0.45 -3.89 -0.35", "Ga 3.38 4.71 -0.31", "O 2.03 -3.12 0.04", "O 3.83 6.34 0.06", "O 4.34 3.89 -1.62", "Ga 6.03 2.91 -1.49", "Ga 6.85 0.32 -0.43", "O -3.04 -2.88 0.03", "O -0.58 -2.97 -1.55", "Ga 1.14 2.68 -1.51", "O -0.38 4.02 -1.53", "Ga -3.17 0.60 -0.43", "O 2.77 1.65 -1.52", "Ga 2.65 -1.58 -1.39", "O 1.10 6.14 -1.43", "Ga -0.99 9.72 -0.39"]}}, "orbital_levels_from_the_vacuum_eV": {"about": "A thin slab's edges differ from a thick crystal's, and may be those of either face. An empty level within 1.2 eV of the vacuum is left out.", "r²SCAN+rVV10": {"clean_slab_over_the_whole_zone": {"highest_filled": -6.42, "lowest_empty": -4.49}, "free_adsorbate": {"highest_filled": -4.68}, "with_the_adsorbate_on_the_mesh": {"highest_filled": -5.08, "lowest_empty": -3.2, "shares_of_those_on_the_adsorbate": [0.96, 0.02]}}, "HSE06": {"clean_slab_over_the_whole_zone": {"highest_filled": -7.19, "lowest_empty": -4.09}, "free_adsorbate": {"highest_filled": -5.32}, "with_the_adsorbate_on_the_mesh": {"highest_filled": -5.66, "lowest_empty": -2.83, "shares_of_those_on_the_adsorbate": [0.96, 0.02]}}}, "notes_on_the_results": {"doubts": ["It counts as whole, but has 1 Hf–N bond stretched by over 18%, and so has gone part of the way to a reaction."]}, "runs_below": "They are those on the slab with its adsorbate, and any that ran out of memory. The references' had like inputs, and are left out with their warnings. The first steps were stopped after six on purpose, which the DFT code can call a failure.", "run_times": ["relaxations with a learned potential, and not DFT (229 atoms): 85 s on one shared H100.", "search for poses with the learned potential PET-MAD-S 1.6.0 and D3 (229 atoms): 5,576 s on 16 vCPUs (AMD EPYC).", "r²SCAN+rVV10 first steps from several poses in the DFT code, 3 runs (229 atoms): 625 to 1,989 s each on 8 vCPUs (AMD EPYC, Intel Xeon).", "r²SCAN+rVV10 relaxation, 3 runs (229 atoms): 527 to 1,084 s each on 8 vCPUs (Intel Xeon).", "r²SCAN+rVV10 single point, 3 runs (229 atoms): 406 to 1,039 s each on 16 vCPUs (Intel Xeon).", "rev-vdW-DF2 and RPBE single points (229 atoms): 95 s on 8 vCPUs (AMD EPYC).", "HSE06 single point (229 atoms): 871 s on 16 vCPUs (Intel Xeon).", "run in the DFT code that needed more memory: 1,014 s on 16 vCPUs (AMD EPYC).", "ωB97M-V single point (229 atoms): 2,569 s on 32 vCPUs (Intel Xeon)."]}